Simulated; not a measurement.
{"series": "adsorption of a growth species, as the crystal changes (reaction: InCl(g) → InCl*; face: (001)-2×2; cover: H)", "what_changes": "the crystal", "about": "These values are gathered from the members' own records, and the series may have further members that aren't given here. A pair of members is compared in the methods that have both. The methods disagree on it if two put it in opposite orders, each by more than any stated margin, and it's otherwise too close to tell if one is within that margin. Signs are counted likewise. A percentage is null where the mean size is within the margin. Agreement between methods doesn't show that they're right.", "quantities": [{"quantity": "the adsorption energy, in eV", "methods_and_checks": ["Plane-wave PAW DFT on slabs in VASP 6.6.1, with no zero-point terms. A learned potential proposed the structures, r²SCAN+rVV10 converged them, and any other method is a single point on those. This sort of step hasn't been checked against measurements. Where 17 of our saddles' energies from the gas were set against experiments, mostly for small molecules on silicon and metals, r²SCAN+rVV10 was off by 0.38 eV on average (70% of their mean size), and too low in 16. On the same structures the error was 0.30 eV (55%) in rev-vdW-DF2, 0.28 eV (51%) in RPBE. These checks, and any counts of repeated searches, are from calculations in our DFT code, another code. On our DFT code's structures for 81 cases, VASP's barriers and energies differed from that code's by a mean 0.016 eV in r²SCAN+rVV10 (1.4% of their mean size), by 0.009 eV or less in HSE06-D3(BJ) and RPBE (under 1%), and by 0.031 eV in rev-vdW-DF2 (3%). In the 38 quickest of 64 cases that were repeated whole, r²SCAN+rVV10's values differed by a median 0.013 eV (1%). But three of those searches ended with another path or site, and had values up to fourfold, or 1.5 eV, apart. RPBE has no dispersion term, so can put a state that dispersion binds, as it does a large adsorbed molecule, far too high. The methods' agreement is therefore also counted without it."], "members": [{"member": "GaP", "note": "Its own record lists a doubt. It opens a bond of the surface's as it binds.", "r²SCAN+rVV10": -1.13, "HSE06-D3(BJ)": -1.23, "rev-vdW-DF2": -0.76, "RPBE": -0.27}, {"member": "InP", "note": "Its own record lists a doubt. It opens a bond of the surface's as it binds.", "r²SCAN+rVV10": -1.29, "HSE06-D3(BJ)": -1.39, "rev-vdW-DF2": -0.9, "RPBE": -0.47}], "agreement": {"margin": 0.03, "all methods but RPBE": {"on_each_member's_sign": {"agree": 2, "disagree": 0}, "on_each_pair's_order": {"agree": 1, "disagree": 0}}, "all methods": {"on_each_member's_sign": {"agree": 2, "disagree": 0}, "on_each_pair's_order": {"agree": 1, "disagree": 0}}, "HSE06-D3(BJ) against r²SCAN+rVV10": {"on_each_member's_sign": {"agree": 2, "disagree": 0}, "on_each_pair's_order": {"agree": 1, "disagree": 0}, "mean_difference": -0.1, "mean_absolute_difference_as_percent_of_the_mean_size": 8.3, "mean_absolute_difference_in_changes_between_members_as_percent_of_their_mean_size": 0.0}, "rev-vdW-DF2 against r²SCAN+rVV10": {"on_each_member's_sign": {"agree": 2, "disagree": 0}, "on_each_pair's_order": {"agree": 1, "disagree": 0}, "mean_difference": 0.38, "mean_absolute_difference_as_percent_of_the_mean_size": 31.4, "mean_absolute_difference_in_changes_between_members_as_percent_of_their_mean_size": 12.5}, "RPBE against r²SCAN+rVV10": {"on_each_member's_sign": {"agree": 2, "disagree": 0}, "on_each_pair's_order": {"agree": 1, "disagree": 0}, "mean_difference": 0.84, "mean_absolute_difference_as_percent_of_the_mean_size": 69.4, "mean_absolute_difference_in_changes_between_members_as_percent_of_their_mean_size": 25.0}}}]}